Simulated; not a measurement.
{"formula": "C14H16N4O4Sn", "space_group": "P-1", "property": "orbital make-up of the electronic states", "method": {"name": "r²SCAN+rVV10, with Löwdin's projections of the states", "program": "our DFT code", "known_error": "In our tests on 61 crystals, our DFT code and VASP agreed within 0.05 eV on a centre and 1 point on a share nine times in ten, but another choice of orbitals often changes a share by 10 to 60% of itself, and typically moves a centre by 0.1 eV, or by 0.3 for an early metal's d and 0.7 for a metal's p."}, "notes": ["Our DFT code projects the states on free atoms' orbitals, made orthogonal by Löwdin's method, and our own script averages over energy, so counts and shares are approximate.", "A shell's centre is the mean energy of the middle 80% of its filled states, over all its element's atoms, and its marks are the means around their 10% and 90% points. Its count includes its share of the bonds, so a formally empty shell has one too.", "What a shell has below the lowest energy that is counted, as in the 2s bands of N, O and F, is left out, so its count can be short.", "Energies are from the valence-band top, and states are counted down to −12 eV, or −17 for Sn 5s. A shell may have gaps between its marks, so its centre is a mean and needn't be a level. Weight in a distant band can pull a mark far out, and the centre too.", "The shares of the highest filled and the lowest empty state are means over any states that are degenerate with them. Those within 0.3 eV can differ, since a flatter band nearby can outweigh that state.", "The rest of the states lies in shells that aren't named, such as most elements' outer s, or in no orbital, as between the atoms.", "These states are calculated without spin–orbit coupling, which would split Sn 5p.", "The remaining notes are on the crystal's structure and ground state.", "In a crystal of molecules, the gap in r²SCAN+rVV10 was typically 35 to 45% narrower than by G₀W₀ in our tests."], "structure": {"cell": {"a": 9.418, "b": 8.897, "c": 10.444, "alpha": 63.29, "beta": 79.05, "gamma": 76.54}, "sites": [["N", "2i", 0.0475, 0.3617, 0.2542], ["N", "2i", 0.1031, 0.4724, 0.2671], ["N", "2i", 0.3232, 0.9345, 0.2866], ["N", "2i", 0.3215, 0.8832, 0.1891], ["H", "2i", -0.0051, 0.1539, 0.9427], ["H", "2i", 0.0838, 0.7907, 0.8393], ["H", "2i", 0.0805, 0.0896, 0.7423], ["H", "2i", 0.0931, 0.0299, 0.5982], ["H", "2i", 0.1792, 0.2011, 0.5743], ["H", "2i", 0.2313, 0.2292, 0.8002], ["H", "2i", 0.2884, 0.3846, 0.5455], ["H", "2i", 0.3, 0.429, 0.0851], ["H", "2i", 0.281, 0.803, 0.9601], ["H", "2i", 0.3294, 0.5217, 0.6109], ["H", "2i", 0.3015, 0.6674, 0.7916], ["H", "2i", 0.3269, 0.0905, 0.4449], ["H", "2i", 0.3848, 0.3629, 0.8739], ["H", "2i", 0.3919, 0.549, 0.4305], ["H", "2i", 0.4501, 0.9944, 0.9206], ["H", "2i", 0.502, 0.2799, 0.4094], ["Sn", "2i", 0.1109, 0.693, 0.4455], ["C", "2i", 0.0172, 0.2433, 0.0956], ["C", "2i", 0.0854, 0.1361, 0.626], ["C", "2i", 0.0635, 0.211, 0.9748], ["C", "2i", 0.1023, 0.3235, 0.1326], ["C", "2i", 0.195, 0.2552, 0.8941], ["C", "2i", 0.2343, 0.369, 0.0531], ["C", "2i", 0.2802, 0.3324, 0.9344], ["C", "2i", 0.3038, 0.5136, 0.517], ["C", "2i", 0.3655, 0.8261, 0.87], ["C", "2i", 0.3785, 0.7484, 0.7773], ["C", "2i", 0.4129, 0.1162, 0.3571], ["C", "2i", 0.428, 0.039, 0.2645], ["C", "2i", 0.4612, 0.934, 0.849], ["C", "2i", 0.4889, 0.7778, 0.6643], ["O", "2i", 0.0376, 0.5052, 0.3754], ["O", "2i", 0.0624, 0.7087, 0.6614], ["O", "2i", 0.2294, 0.9018, 0.4026], ["O", "2i", 0.2223, 0.7925, 0.2166]], "relaxed_in": "r²SCAN+rVV10", "starting_structure": "a measured one from the Crystallography Open Database"}, "values": {"filled_shells": {"N 2p": {"electrons_per_atom": 2.6, "centre_eV": -5.78, "lower_mark_eV": -9.3, "upper_mark_eV": -0.8}, "H 1s": {"electrons_per_atom": 0.7, "centre_eV": -5.34, "lower_mark_eV": -9.4, "upper_mark_eV": -3.3}, "Sn 5s": {"electrons_per_atom": 1.0, "centre_eV": -6.56, "lower_mark_eV": -12.1, "upper_mark_eV": -2.9}, "Sn 5p": {"electrons_per_atom": 1.1, "centre_eV": -4.0, "lower_mark_eV": -9.0, "upper_mark_eV": -1.5}, "C 2p": {"electrons_per_atom": 3.0, "centre_eV": -4.56, "lower_mark_eV": -9.1, "upper_mark_eV": -1.1}, "O 2p": {"electrons_per_atom": 4.5, "centre_eV": -3.85, "lower_mark_eV": -8.8, "upper_mark_eV": -0.4}}, "shares_within_0.3_eV_of_the_valence_band_top_percent": {"O 2p": 46, "C 2p": 30, "N 2p": 20, "H 1s": 1, "the rest": 3}, "shares_within_0.3_eV_of_the_conduction_band_bottom_percent": {"N 2p": 46, "C 2p": 31, "O 2p": 19, "the rest": 3}, "shares_of_the_highest_filled_state_percent": {"O 2p": 43, "C 2p": 35, "N 2p": 19, "H 1s": 1, "the rest": 2}, "shares_of_the_lowest_empty_state_percent": {"N 2p": 45, "C 2p": 33, "O 2p": 17, "the rest": 3}}, "ground_state": {"method": "r²SCAN+rVV10", "program": "our DFT code", "energy_above_hull_meV_per_atom": 402, "magnetic_order": "none"}, "notes_on_the_results": {"notes": ["The remaining notes are on the crystal's structure and ground state.", "Its volume ends 9% smaller than in the measured structure from which it began. The calculation leaves out thermal and zero-point expansion."]}, "run_times": {"this_property": ["Our DFT code, r²SCAN+rVV10 single point with density of states (78 atoms, 36 k-points, 252-point k-mesh for the density of states): 6.8 min on 16 vCPUs (Intel Xeon)."]}}